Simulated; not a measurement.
{"formula": "Zr5Rh3", "space_group": "P6_3/mcm", "property": "optical response and colour of a metal", "method": {"name": "r²SCAN", "program": "dft", "known_error": "In our tests on 21 metals, its reflectance near 633 nm missed the measured one by 4 percentage points in the median, but by 19 to 28 in copper, TiN and AuAl₂, and in an earlier test by 38 in VN."}, "notes": ["The spectrum is that of independent particles, without local fields or spin–orbit coupling. The free electrons' damping isn't calculated, but taken as 0.1 eV. The transitions between bands are smeared by 0.1 eV, and their lifetimes, which would smooth peaks and dips, are left out.", "A reflectance is a flat surface's at normal incidence, and the colour is that of its mirror reflection in daylight. They and ε are means over polarisations. The film is free-standing and has that mean ε, and the sunlight is AM1.5G. The sphere is far smaller than the wavelength, and a value for a range is a mean over photon energy. The dip is the lowest clear local minimum from 390 to 750 nm, and its place is only rough.", "The lowest plasmon is taken as the first energy at which ε₁ rises through zero with an ε₂ under 2, or under 5 if that zero is sharp. The strongest peak of energy loss can lie far higher. Over 8 eV ε₁ often grazes zero, so the plasmon can be many eV wide, and another zero could have counted. Its energy hasn't been tested against measurement."], "values": {"unscreened_plasma_energy_of_free_electrons_eV": 2.84, "least_unscreened_plasma_energy_over_polarisations_eV": 2.17, "polarisation_of_plasmon_and_onset": "along c", "lowest_plasmon_eV": 11.93, "interband_onset_eV": null, "reflectance_percent": {"450 nm": 51, "550 nm": 56, "633 nm": 60, "650 nm": 60}, "permittivity_at_633_nm": {"ε1": -4.0, "ε2": 25}, "dip_in_reflectance": {"wavelength_nm": 460, "reflectance_percent": 50}, "interband_ε2": {"0.5 eV": 96, "0.75 eV": 51, "1 eV": 42, "1.25 eV": 39, "1.5 eV": 34, "2 eV": 24, "3 eV": 20, "5 eV": 9.3}, "plasmonic_quality_−ε1/ε2_at_633_nm": 0.16, "colour_CIELAB": {"L*": 80, "a*": 2, "b*": 5, "C*": 5}, "sunlight_absorbed_by_an_opaque_piece_percent": 39, "daylight_through_a_10_nm_film_percent": 21, "width_of_hyperbolic_range_eV": 0.0, "absorption_of_a_small_sphere_in_water_um2_per_um3": {"400 to 700 nm": 12, "700 to 1350 nm": 4.1}, "mean_interband_ε2_from_800_to_2500_nm": 48}, "structure": {"cell": {"a": 8.017, "c": 5.527}, "sites": [["Zr", "4d", "1/3", "2/3", 0], ["Zr", "6g", 0.2407, 0, 0.25], ["Rh", "6g", 0.604, 0, 0.25]], "relaxed_in": "r²SCAN", "starting_structure": "a calculated one, made by putting other elements into a structure from the Materials Project or the Crystallography Open Database and relaxing it with the learned potential PET-OMat"}, "ground_state": {"method": "r²SCAN", "program": "dft", "energy_above_hull_meV_per_atom": 19, "magnetic_order": "none"}, "notes_on_the_results": {"notes": ["The free electrons' plasma energy is 2.84 eV (2.2 across c and 3.8 along c). The plasmon is given for light polarised along c, where the crystal conducts best. That polarisation's ε₁ first rises through zero at 1.21 eV, but with an ε₂ of 30 that is too damped to count as a plasmon. The lowest zero that is sharp, or has little loss, is the plasmon at 11.93 eV.", "For light polarised along c, the ε₂ of the transitions between bands is already over 1 at 0.3 eV, the lowest energy that is looked at, so no onset is given. A clear window, in which it stays under 1 just above the plasmon, is looked for only where the plasmon lies under 5 eV.", "At 633 nm, depending on the polarisation, it reflects 58% across c and 64% along c, a contrast of 7 points by the unrounded values.", "The absorption of a small sphere of it in water has no strong, clear peak between 0.5 and 5 eV, but rises to 58 μm² per μm³ by 5 eV. The sphere's plasmon needs ε₁ near −3.5 and a small ε₂.", "From 0.81 eV to 1.21 eV, ε₁ is negative for one polarisation and positive for another, and that is the widest of several such stretches. But to count as hyperbolic it has to be larger in size than ε₂ in both, and no such range is 0.05 eV wide. Within that stretch it comes nearest at 1.00 eV, where ε is 6.7 + 47i across c and −10 + 35i along c."]}, "run_times": {"this_property": ["r²SCAN single point with independent-particle optics (16 atoms, 288 k-points, 284 bands, k·p interpolation between the k-points): 3.6 min on 4 vCPUs (AMD EPYC)."]}}